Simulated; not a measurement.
{"formula": "BN", "space_group": "R3m", "property": "band gap", "method": {"name": "HSE06, without phonons or spin–orbit coupling, but for the values that name the coupling", "program": "dft", "known_error": "In our tests on crystals other than halides to which it gave 4 to 6 eV, HSE06 missed 14 measured band gaps by 0.4 eV on average, nearly always too narrow, and 28 edges of absorption by as much, either way."}, "notes": ["HSE06's band edges were sought on its k-mesh, at points where the ground state's bands lie at or near their edges, and where its own levels pointed to a narrower gap. So a place that symmetry doesn't fix is usually taken from those bands, and is only rough.", "Coordinates of k are in the reciprocal axes of the conventional cell."], "structure": {"cell": {"a": 2.5, "c": 9.76}, "sites": [["B", "3a", 0, 0, 0], ["N", "3a", 0, 0, 0.333]], "relaxed_in": "r²SCAN+rVV10", "starting_structure": "a calculated one from the Materials Project"}, "values": {"band_gap_eV": 5.4, "gap_type": "indirect", "valence_top_at": "near k = (0.31, 0.31, 0)", "conduction_bottom_at": "zone-boundary point k = (0, 0.5, 1)", "least_direct_gap_eV": 6.11, "least_direct_gap_at": "near k = (0.33, 0.32, 0.04)", "band_gap_with_spin_orbit_eV": 5.4}, "measured": ["Measured: optical gap 5.95 eV (3-layer polytype, 8 K, micro-photoluminescence).", "Measured on BN (hexagonal (h-BN), P63/mmc): smallest direct gap 6.4 eV (film, 300 K, photocurrent spectroscopy).", "Measured on BN (hexagonal (h-BN), P63/mmc): smallest direct gap 6.45 eV (film, doped, 300 K, photocurrent excitation spectroscopy)."], "ground_state": {"method": "r²SCAN+rVV10", "program": "dft", "energy_above_hull_meV_per_atom": 0, "band_gap_eV": 4.61, "magnetic_order": "none"}, "notes_on_the_results": {"notes": ["Spin–orbit coupling doesn't change the gap in r²SCAN on this structure, and so is taken not to change HSE06's.", "The remaining notes are on the crystal's structure and ground state.", "The crystal's relaxation began in space group P1 with 2 atoms in the primitive cell, and ended within 0.03 Å of the higher symmetry of space group R3m."]}, "run_times": {"this_property": ["HSE06 single point with band energies (2 atoms, 300 k-points, bands at 7 k-points): 4 s on 16 vCPUs (AMD EPYC).", "r²SCAN single point, 2 runs (2 atoms): 5 s (486 k-points) and 6 s (2,250 k-points) on 4 vCPUs (Intel Xeon).", "r²SCAN single point with band energies, 3 runs (2 atoms, 486 k-points): from 5 s (bands at 60 k-points) to 7 s (bands at 775 k-points) on 4 vCPUs (Intel Xeon), summing to 17 s.", "r²SCAN+SOC single point with band energies (2 atoms, 486 k-points, with a search for the band edges over many further k-points): 10 s on 4 vCPUs (Intel Xeon).", "Together these used 3.6 vCPU-minutes.", "Of these, the runs added for a study of the band edges with spin–orbit coupling (methods run: r²SCAN, r²SCAN+SOC) used 2.5 vCPU-minutes.", "A calculation may also rest on runs that weren't added for it."]}}